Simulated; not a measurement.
{"formula": "YPd2Zn2", "space_group": "I4/mmm", "property": "Bader charges", "method": {"name": "r²SCAN, with Bader's analysis of the density", "program": "our DFT code", "known_error": "In our tests on over 100 crystals, our DFT code's and VASP's mean charges of an element differed by 0.01 e in the median, and by about 0.3 e at most, in perchlorates, where our DFT code's match a calculation with all the electrons."}, "notes": ["A Bader charge is not an oxidation state: in a salt it's usually smaller, and in an alloy it also counts how the atoms share the space.", "Our own script averages the atoms' charges, and gives any maximum of the density on a bond between two like atoms of a non-metal or metalloid to those atoms.", "Electrons between the atoms, as in an electride, count as an atom's unless the density has a maximum there."], "values": {"mean_charges_e": {"Y": 1.79, "Pd": -1.13, "Zn": 0.23}, "mean_basin_volumes_Å3": {"Y": 15.7, "Pd": 22.8, "Zn": 14.5}}, "structure": {"cell": {"a": 3.855, "c": 12.14}, "sites": [["Y", "2a", 0, 0, 0], ["Pd", "4e", 0, 0, 0.3895], ["Zn", "4d", 0, 0.5, 0.25]], "relaxed_in": "r²SCAN", "starting_structure": "a calculated one from the Alexandria database"}, "ground_state": {"method": "r²SCAN", "program": "our DFT code", "energy_above_hull_meV_per_atom": 82, "magnetic_order": "none"}, "run_times": {"this_property": ["Our DFT code, r²SCAN single point with Bader charges (5 atoms, 972 k-points): 19 s on 4 vCPUs (Intel Xeon)."]}}